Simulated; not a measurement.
{"formula": "NiSO4", "space_group": "Cmcm", "property": "relaxed structure and ground state", "method": {"name": "vdW-DF2", "program": "VASP 6.6.1", "in_general": "The crystal is relaxed with density functional theory in VASP, a plane-wave PAW code, using vdW-DF2, a nonlocal van der Waals functional, with spin. DFT starts from a learned potential's guess (PET-MAD or PET-OMat) where that lies near the starting structure, and from the starting structure too where the guess goes far. A few collinear magnetic orders are tried wherever a moment survives, and the relaxation keeps the starting symmetry unless such an order lowers it. All this is at 0 K, for perfectly ordered crystals, without zero-point energy, spin–orbit coupling or a Hubbard U. VASP gives the energies, forces and stresses, and our own optimiser moves the atoms and the cell, with the stress corrected for the finite cutoff.", "caveats": ["This functional's exchange is a GGA's, which makes a magnetic insulator's gap far too narrow, or closes it. In our test rev-vdW-DF2 gave NiCl₂ 1.0 eV, where HSE06 gave 4.2."]}, "notes": ["This functional's exchange is a GGA's, which makes a magnetic insulator's gap far too narrow, or closes it. In our test rev-vdW-DF2 gave NiCl₂ 1.0 eV, where HSE06 gave 4.2."], "values": {"volume_Å3_per_atom": 11.52, "density_g_per_cm3": 3.72, "formation_energy_eV_per_atom": -1.179, "band_gap_eV": 1.42, "least_direct_gap_eV": 1.59, "magnetic_order": "antiferromagnetic", "net_spin_moment_μB_per_formula_unit": 0.0, "largest_atomic_spin_moment_μB": 1.6}, "structure": {"cell": {"a": 5.276, "b": 8.041, "c": 6.517}, "sites": [["Ni", "4a", 0, 0, 0], ["S", "4c", 0, 0.3507, 0.25], ["O", "8f", 0, 0.2523, 0.0579], ["O", "8g", 0.2357, 0.4645, 0.25]], "relaxed_in": "vdW-DF2", "starting_structure": "a measured one from the Crystallography Open Database", "before_relaxation": {"space_group": "Cmcm", "cell": {"a": 5.155, "b": 7.842, "c": 6.338}, "sites": [["Ni", "4a", 0, 0, 0], ["S", "4c", 0, 0.36, 0.25], ["O", "8f", 0, 0.25, 0.05], ["O", "8g", 0.25, 0.48, 0.25]]}}, "measured": ["Measured at an unlisted temperature: a = 5.155 Å, b = 7.842 Å and c = 6.338 Å (Dimaras, Acta Crystallographica 10, 313, 1957; COD 2310561). The relaxed volume is 7.9% larger. In the measured cell, the relaxed fractional coordinates put every atom within 0.15 Å of its measured place. One S atom's 4 nearest O in the measured crystal lie at a mean of 1.56 Å, and in the relaxed one the same atoms lie at a mean of 1.51 Å. Either the calculation or the measurement may be at fault, since published coordinates are often much less sure than the cell."], "notes_on_the_results": {"notes": ["Relaxed NiSO₄: space group Cmcm, 12 atoms in the primitive cell, 11.52 Å³ per atom, 3.72 g/cm³", "Neighbours: Ni has 6 O (2 at 2.06 and 4 at 2.16 Å) [NiO₆ octahedron, angles 80 to 100°]. S has 4 O (2 at 1.48 and 2 at 1.54 Å). O1 has 1 S at 1.48 Å and 1 Ni at 2.06 Å (S–O–Ni 133°). O2 has 1 S at 1.54 Å and 2 Ni at 2.16 Å. The shortest Ni–Ni distance is 3.26 Å.", "DFT ends in this structure both from the starting structure and from a learned potential's guess.", "Formation energy: −1.179 eV per atom, from ferromagnetic fcc Ni (space group Fm-3m), orthorhombic S₈ (space group Fddd) and O₂ molecules.", "Magnetism: antiferromagnetic, with no net moment. Spins are opposed in all of the Ni–Ni pairs at 3.26 Å. The spins form alternating (001) layers, 3.3 Å apart. The moments within atomic spheres, whose radii are about 0.4 of each atom's shortest bond and so grow with it, are Ni ±1.60 μB.", "This is the lowest state found from ten collinear starts. On the structure relaxed from parallel spins, rougher runs with fewer k-points give the states these energies in meV per Ni, by the share of Ni–Ni pairs that are opposed: this order (all at 3.25 Å and none at 4.81 Å), −28; all at 3.25 Å and half at 4.81 Å, −26; none at 3.25 Å and all at 4.81 Å, −26; half at 3.25 Å and half at 4.81 Å, −22; parallel, 0. With each relaxed and with the full k-points, this state lies 29 meV per Ni below parallel spins. The list leaves out further states, from −21 up.", "Band gap (vdW-DF2): 1.42 eV, indirect, from the zone-boundary point k = (0, 1, 0) to the zone-boundary point k = (0.5, 0.5, 0.5). The least direct gap is 1.59 eV, at a point near k = (0.52, 0.42, 0.2). Here k is in the reciprocal axes of the conventional cell."]}, "run_times": {"this_calculation": ["VASP, vdW-DF2 single point, 10 runs (12 atoms): from 21 s (45 k-points, light settings) to 1.9 min (144 k-points, spin-polarised) on 16 vCPUs (AMD EPYC), summing to 9.5 min.", "VASP, vdW-DF2 single point, 7 runs (24 atoms, spin-polarised, light settings): from 64 s to 2.4 min (both of those: 24 k-points) on 32 vCPUs, summing to 11 min.", "The learned potential PET-OMat, finite-difference Hessian to precondition DFT's relaxation, 3 runs (12 atoms): 6 to 10 s each on 4 vCPUs (AMD EPYC), summing to 25 s.", "VASP, vdW-DF2 relaxation, 3 runs (12 atoms, spin-polarised): from 1.9 min (45 k-points, 3 steps) to 3.8 min (48 k-points, 6 steps) on 16 vCPUs, summing to 8.2 min.", "VASP, vdW-DF2 single point with band energies (12 atoms, 144 k-points, bands at 175 k-points, spin-polarised): 4.0 min on 16 vCPUs (AMD EPYC).", "Together these used 12 vCPU-hours."]}}